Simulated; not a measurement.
{"formula": "CaZn3F8", "space_group": "Cm", "property": "electric field gradients and quadrupole couplings", "method": {"name": "r²SCAN", "program": "dft", "known_error": "In our tests on 74 crystals, 83 quadrupole couplings of various elements lay typically 10% from the measured ones, and within 25% four times in five, though small ones can be far off."}, "notes": ["The gradients are for atoms at rest. Vzz is the tensor's principal value of largest size. A coupling is the size of eQVzz/h, for the isotope's tabulated quadrupole moment Q (Stone, IAEA, INDC(NDS)-0833, 2021). A site's number counts its element's sites in the structure's order.", "The remaining notes are on the crystal's structure and ground state.", "The gap of a halide in r²SCAN is typically 25 to 35% too narrow, by our tests."], "caution": "Some of these results are doubtful; see the notes after them.", "values": {"sites": {"Ca": {"Vzz_1e21_V_per_m2": 1.65, "asymmetry": 0.32, "isotope": "43Ca", "quadrupole_coupling_size_MHz": 1.62, "highest_NQR_line_MHz": 0.344}, "Zn1": {"Vzz_1e21_V_per_m2": 3.03, "asymmetry": 0.34, "Vzz_axis": "at 45° to its shortest bond (to F)", "isotope": "67Zn", "quadrupole_coupling_size_MHz": 8.94, "highest_NQR_line_MHz": 2.62}, "Zn2": {"Vzz_1e21_V_per_m2": 1.97, "asymmetry": 0.56, "Vzz_axis": "at 36° to its shortest bond (to F)", "isotope": "67Zn", "quadrupole_coupling_size_MHz": 5.81, "highest_NQR_line_MHz": 1.65}, "Zn3": {"Vzz_1e21_V_per_m2": -1.47, "asymmetry": 0.05, "Vzz_axis": "at 63° to its shortest bond (to F)", "isotope": "67Zn", "quadrupole_coupling_size_MHz": 4.32, "highest_NQR_line_MHz": 1.3}, "F1": {"Vzz_1e21_V_per_m2": -5.43, "asymmetry": 0.48}, "F2": {"Vzz_1e21_V_per_m2": 7.92, "asymmetry": 0.8}, "F3": {"Vzz_1e21_V_per_m2": -7.18, "asymmetry": 0.8}, "F4": {"Vzz_1e21_V_per_m2": 3.56, "asymmetry": 0.56}, "F5": {"Vzz_1e21_V_per_m2": 3.09, "asymmetry": 0.55}, "F6": {"Vzz_1e21_V_per_m2": -8.44, "asymmetry": 0.76}, "F7": {"Vzz_1e21_V_per_m2": 9.29, "asymmetry": 0.57}, "F8": {"Vzz_1e21_V_per_m2": 6.05, "asymmetry": 0.67}}}, "structure": {"cell": {"a": 12.441, "b": 3.9, "c": 6.498, "beta": 95.26}, "sites": [["Ca", "2a", 0, 0, 0], ["Zn", "2a", 0.1715, 0, 0.5673], ["Zn", "2a", 0.282, 0, 0.1366], ["Zn", "2a", 0.4728, 0, 0.5203], ["F", "2a", 0.1365, 0, 0.2487], ["F", "2a", 0.1794, 0, 0.8729], ["F", "2a", 0.3141, 0, 0.462], ["F", "2a", 0.4589, 0, 0.2098], ["F", "2a", 0.4603, 0, 0.8263], ["F", "2a", 0.6403, 0, 0.5563], ["F", "2a", 0.819, 0, 0.0864], ["F", "2a", 0.9989, 0, 0.5697]], "relaxed_in": "r²SCAN", "starting_structure": "a calculated one from the Alexandria database"}, "ground_state": {"method": "r²SCAN", "program": "dft", "energy_above_hull_meV_per_atom": 58, "magnetic_order": "none"}, "notes_on_the_results": {"notes": ["Where the asymmetry is near 1, Vzz's sign and axis say little."]}, "run_times": {"this_property": ["r²SCAN single point with electric field gradients (12 atoms, 270 k-points): 29 s on 4 vCPUs (AMD EPYC)."]}}